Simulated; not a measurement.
{"formula": "LiLuW2O8", "space_group": "P2/c", "property": "elastic stiffness", "method": {"name": "r²SCAN, from the stresses under strains of about 1% with the atoms relaxed, at 0 K", "program": "our DFT code", "known_error": "In our tests of r²SCAN on semiconductors and insulators without moments, the bulk modulus was typically 6% from the measured one (167 crystals), and the shear modulus 4%, mostly too high (57)."}, "notes": ["The constants are the independent ones, in Voigt's notation, with x along a and y in the plane of a and b.", "The first three moduli are a polycrystal's, as Hill's means of Reuss's and Voigt's bounds, and they give the sound speeds and the Debye temperature. The hydrostatic bulk modulus is a single crystal's, in the limit of zero pressure. The minimum conductivity is Cahill's estimate of what vibrations alone would carry in the same solid fully disordered, at high temperature, and isn't the crystal's.", "An elastically stable crystal can still have unstable vibrations.", "The values leave out spin–orbit coupling.", "The remaining notes are on the crystal's structure and ground state.", "In a wide-gap oxide of Ti, V, Nb, Ta, Mo or W, the gap in r²SCAN is typically 0 to 15% below the measured edge of absorption, by our tests."], "values": {"bulk_modulus_GPa": 104, "shear_modulus_GPa": 46.4, "young_modulus_GPa": 121, "poisson_ratio": 0.31, "elastically_stable": true, "elastic_constants_GPa": {"C11": 212, "C12": 66.7, "C13": 81.5, "C22": 134, "C23": 69.9, "C33": 192, "C44": 34.6, "C55": 50.1, "C66": 61.6, "C15": -10.5, "C25": 25.7, "C35": -4.0, "C46": 14.9}, "density_g_per_cm3": 7.89, "hydrostatic_bulk_modulus_GPa": 101, "bulk_modulus_bounds_GPa": [101, 108], "shear_modulus_bounds_GPa": [42.1, 50.6], "universal_anisotropy_index": 1.1, "bulk_over_shear_modulus": 2.25, "young_moduli_along_x_y_z_GPa": [157, 84.2, 140], "linear_compressibilities_along_x_y_z_per_TPa": [1.92, 5.78, 2.24], "longitudinal_sound_speed_km_per_s": 4.59, "transverse_sound_speed_km_per_s": 2.42, "mean_sound_speed_km_per_s": 2.71, "debye_temperature_K": 354, "minimum_lattice_thermal_conductivity_W_per_m_K": 1.0}, "structure": {"cell": {"a": 4.96, "b": 5.863, "c": 10.825, "beta": 115.05}, "sites": [["Li", "2e", 0, 0.2271, 0.25], ["Lu", "2f", 0.5, 0.8178, 0.25], ["W", "4g", 0.2654, 0.32, 0.0153], ["O", "4g", 0.1575, 0.3934, 0.5983], ["O", "4g", 0.2283, 0.1258, 0.1335], ["O", "4g", 0.2809, 0.136, 0.8865], ["O", "4g", 0.3446, 0.4056, 0.3885]], "relaxed_in": "r²SCAN", "starting_structure": "a calculated one from the Materials Project"}, "ground_state": {"method": "r²SCAN", "program": "our DFT code", "energy_above_hull_meV_per_atom": 0, "magnetic_order": "none"}, "notes_on_the_results": {"notes": ["The remaining notes are on the crystal's structure and ground state.", "An estimate puts this formula's other structure higher. It rests on a stored DFT result in VASP's r²SCAN, shifted by a fit to the scale of our DFT code's r²SCAN. Only the shift depends on a structure that a learned potential relaxed."]}, "run_times": {"this_property": ["Our DFT code, r²SCAN relaxation in a fixed cell for the elastic constants, 9 runs (24 atoms, 72 k-points): from 12 s (2 steps) to 38 s (7 steps) on 16 vCPUs (AMD EPYC), summing to 3.7 min."]}}